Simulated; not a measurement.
{"formula": "Cs2PtSe2", "space_group": "Immm", "property": "refractive index and optical absorption", "method": {"name": "r²SCAN+rVV10 by independent particles, moved to HSE06's gap, without excitons, local fields, phonons or spin–orbit coupling", "program": "dft", "known_error": "In our tests on 54 crystals with direct gaps over 1.2 eV, it missed the refractive index measured below the gap by 3% on average, while Abbe numbers were about a quarter too high, and absorption near the edge was often only half the measured."}, "notes": ["If p, d or f levels of Pt form a band edge, spin–orbit coupling mixes them, which can brighten a weak or forbidden transition, though not one that parity forbids, and can shrink the spread between polarisations.", "The onsets share the error of HSE06's gap. In our tests on nine compounds of Pd, Pt or Ir without moments, none an oxide, fluoride or chloride, HSE06 missed the measured gap by 0.3 eV on average, either way.", "Coordinates of k are in the reciprocal axes of the conventional cell.", "The remaining notes are on the crystal's structure and ground state.", "The gap in r²SCAN+rVV10 is typically 20 to 30% too narrow, by our tests."], "caution": "The crystal's structure or ground state is in some doubt; see the notes after the results.", "values": {"refractive_index_at_long_wavelengths": 2.39, "electronic_permittivity": 5.7, "refractive_index_at_589_nm": 2.58, "refractive_index_at_589_nm_by_polarisation": {"along a": 2.97, "along b": 2.53, "along c": 2.19}, "birefringence_at_long_wavelengths": 0.567, "birefringence_at_589_nm": 0.783, "abbe_number": null, "onset_of_direct_absorption_at_1_per_μm_eV": 2.67, "onset_above_band_gap_eV": 0.64, "onset_of_direct_absorption_at_10_per_μm_eV": 3.23, "direct_absorption_at_589_nm_per_μm": 0, "efficiency_of_an_ideal_solar_cell_0.5_μm_thick_by_direct_absorption_percent": 7.4}, "structure": {"cell": {"a": 3.823, "b": 7.754, "c": 10.629}, "sites": [["Cs", "4i", 0, 0, 0.3043], ["Pt", "2b", 0, 0.5, 0.5], ["Se", "4g", 0, 0.2074, 0]], "relaxed_in": "r²SCAN+rVV10", "starting_structure": "a calculated one, made by putting other elements into a structure from the Materials Project or the Crystallography Open Database and relaxing it with the learned potential PET-OMat"}, "ground_state": {"method": "r²SCAN+rVV10", "program": "dft", "energy_above_hull_meV_per_atom": 0, "magnetic_order": "none"}, "notes_on_the_results": {"notes": ["Every transition is moved up by 0.77 eV, which makes the least direct gap 2.53 eV, as in HSE06. The band gap in HSE06 is 2.03 eV, and without phonons nothing is absorbed between the two.", "The transition across r²SCAN+rVV10's least direct gap, at the zone-boundary point k = (0.5, 0.5, 0.5), is weak: its Kane energy 2|p|²/m is 0.03 eV, as a mean over polarisations (0.10 along a, 0.00 along b and 0.00 along c). The first transition at that point whose mean Kane energy is 1 eV or more lies 1.56 eV higher.", "Some polarisation reaches 1 per μm at 2.56 eV, and at 2.76 eV all of them do, a spread of 0.21 eV. By axis, it is first reached at 2.56 eV along a, 2.72 eV along b and 2.76 eV along c.", "Up to 10 eV, the mean ε₂, smoothed by 0.1 eV, has peaks of 9.4 at 3.8 eV and 7.4 at 5.7 eV.", "The mean index rises by 0.2292 from 656 to 486 nm, for an Abbe number of 6.9, which doesn't count, since the crystal absorbs at or near those wavelengths.", "Sunlight (AM1.5G) offers 14.0 mA/cm² above the band gap of 2.03 eV, of which a film 500 nm thick on a mirror, with no reflection at its front, absorbs 4.7 by direct transitions. With only the radiative loss of a perfect absorber with that gap, a film's efficiency would be 7.4%. With so indirect a gap a real film also absorbs with a phonon's help, as silicon does, and could be far more efficient.", "The remaining notes are on the crystal's structure and ground state.", "Learned potentials relaxed some other structures of this formula and put them higher, and DFT didn't calculate them, so one may still be lower."]}, "run_times": {"this_property": ["HSE06 single point with band energies (5 atoms, 128 k-points, bands at 2 k-points): 21 s on 16 vCPUs (Intel Xeon).", "r²SCAN+rVV10 single point with independent-particle optics (5 atoms, 135 k-points, 67 bands, k·p interpolation between the k-points): 33 s on 4 vCPUs (AMD EPYC).", "r²SCAN+rVV10 single point with independent-particle optics (5 atoms, 135 k-points, 1 k-point for the optics, 16 empty bands): 20 s on 4 vCPUs (Intel Xeon).", "Together these used 9.1 vCPU-minutes."]}}